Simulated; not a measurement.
{"formula": "CuInSe2", "space_group": "I-42d", "property": "point defect", "of": {"defect": "Cu vacancy"}, "method": {"name": "HSE06 supercell at one k-point, with the atoms relaxed from where r²SCAN left them after a search in PBEsol, and corrected for its size, with r²SCAN's changes of energy in a larger supercell of 128 atoms", "program": "VASP 6.6.1, with our DFT code for the band gap and the permittivities, and pydefect 0.10.1 for the correction", "known_error": "This sort of defect wasn't checked systematically, but donors' levels deeper than 0.1 eV were 0.3 eV from measured ones on average, and anion vacancies' 0.5 eV; those tests had no larger supercell, no relaxation in the hybrid and no host whose gap r²SCAN closes."}, "notes": ["A shallow level's depth isn't the hybrid's own, since the model takes its mass and permittivity from the study in r²SCAN.", "The remaining notes are on the crystal's structure and ground state.", "r²SCAN puts Cu's and Ag's filled d levels too high, so such a compound's gap is typically 0.6 to 1.1 eV too narrow, and can close."], "caution": "Some of these results are doubtful; see the notes after them.", "structure": {"cell": {"a": 5.803, "c": 11.67}, "sites": [["Cu", "4a", 0, 0, 0], ["In", "4b", 0, 0, 0.5], ["Se", "8d", 0.2205, 0.25, 0.125]], "relaxed_in": "r²SCAN", "starting_structure": "a measured one from the Crystallography Open Database"}, "values": {"host_band_gap_eV": 0.86, "stable_charges": [0, -1], "transition_levels": [{"charges": "0/-1", "above_valence_band_eV": 0.03, "below_conduction_band_eV": 0.83, "kind": "shallow acceptor"}]}, "ground_state": {"method": "r²SCAN", "program": "our DFT code", "energy_above_hull_meV_per_atom": 0, "magnetic_order": "none"}, "notes_on_the_results": {"notes": ["Charges from +1 to −1 were calculated, in a supercell of 48 atoms whose images lie 10.9 Å apart. There, at one mean-value k-point, away from Γ, VASP relaxed six defect structures with PBEsol, and then, with r²SCAN, the best at each charge that the defect held. A relaxation stops, often at its first step in the second functional, once it is predicted to gain under 4 meV more in the first or 8 meV in the second, and that gain is counted. One that runs out of steps may have up to 50 meV left. The size correction (after Kumagai and Oba) uses a static permittivity of 14.3 to 14.7 by axis, from our DFT code's perturbation theory with r²SCAN. That functional gives this crystal next to no gap, so the permittivity is a rough one, from a coarse k-mesh that avoids the points of high symmetry.", "VASP then relaxed the perfect cell and two of the defect's structures in HSE06, on the same lattice. The perfect cell's atoms moved by up to 0.03 Å, which gained 0.13 eV, and the defect's structures were given the same moves beforehand. The valence-band top is the perfect cell's highest level, moved by r²SCAN's step from its k-point to the true top. The gap of 0.86 eV is HSE06's by our DFT code on r²SCAN's structure, plus the 0.11 eV by which relaxing widened it at the cell's k-point.", "With r²SCAN, VASP also relaxed the states that are stable or nearly so in a larger supercell, of 128 atoms whose images lie 16.4 Å apart, and corrected them likewise. That changed their energies by −0.02 eV at −1. HSE06 wasn't run in that cell, and its energies at those charges are given the same changes.", "As the Fermi level rises through the gap, the defect's charge goes from 0 to −1. (0/−1) is shallow: no deeper state of its hole was found, and a hydrogen-like model with a calculated band mass of 0.48 free-electron masses binds it by roughly 0.031 eV. No positive state was found to be stable in the gap.", "Counting from the valence-band top, the study from r²SCAN's energies, in HSE06's gap of 0.75 eV on r²SCAN's structure, has (0/−1) shallow, about 0.031 eV from the valence-band top by a hydrogen-like model.", "At a charge of −1, its 4 nearest Se (at first 2.44 Å away) move about 0.1 Å inwards.", "In HSE06 some of the charge is in a band at a charge of 0, so that state is left out.", "The defect's own relaxation in HSE06 gained 0.00 eV at −1.", "These further numbers aren't settled. A state at a charge of 0 isn't counted, since some of the charge is in a band. If it is counted, then by HSE06's own states, at 0 and −1, (0/−1) lies 0.04 eV inside the valence band. The energy of so spread a hole depends on the cell. At its one k-point, the perfect crystal's highest filled level lies 0.26 eV below the valence-band top, and the hole gains up to 0.11 eV by exchange with itself.", "With so narrow a gap in r²SCAN the bands are far from parabolic, so the band mass is rough, and so is a shallow level's depth.", "In r²SCAN the crystal's bands meet or nearly do, so its step to the valence-band top is rough."]}, "run_times": {"this_property": ["Our DFT code, r²SCAN single point (8 atoms, 75 k-points): 8 s on 4 vCPUs (AMD EPYC).", "Our DFT code, HSE06 single point with band energies, 2 runs (8 atoms, 75 k-points): 48 s (bands at 1 k-point) and 62 s (bands at 3 k-points) on 16 vCPUs (AMD EPYC).", "Our DFT code, HSE06 single point (8 atoms, 75 k-points): 34 s on 16 vCPUs (AMD EPYC).", "Our DFT code, r²SCAN single point with band energies (8 atoms, 5×5×5 k-mesh, bands at 4 k-points): 9 s on 4 vCPUs (AMD EPYC).", "Our DFT code, r²SCAN DFPT permittivity and Born charges with their ground state (8 atoms, 75 k-points): 13 min on 4 vCPUs (AMD EPYC).", "Our DFT code, r²SCAN DFPT Γ-point phonons with their ground state (8 atoms, 75 k-points): 11 min on 16 vCPUs (AMD EPYC).", "pydefect, finite-size charge corrections, 7 runs: 2 to 3 s each on 4 vCPUs (Intel Xeon), summing to 15 s.", "Its runs, timed or not, include those on the perfect crystal, and the semilocal search for the defect's structures."]}}